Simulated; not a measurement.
{"material": "amorphous SiO₂/largely crystalline HfO₂ with an oxide layer of 75% Ge and 25% Th", "family": "dipole layers between amorphous silica and largely crystalline hafnia", "design": {"dopant": "Ge", "codopant": "Th", "share": 25}, "added_cations_1e14_per_cm2": {"Ge": 5.44, "Th": 1.81}, "method": "Learned potentials made this structure. NEP89 quenched the two films, and PET-MAD relaxed them, and then, with every mass set to 25 u, melted the middle of the stack at 5000 K, held it at 3200 K for 4.5 ps, cooled it to 1400 K in 9 ps and then to 100 K, and relaxed it. r²SCAN at 500 eV (PAW, Γ point, dipole correction) then relaxed it for up to 12 steps, towards 0.12 eV/Å. Atoms tagged 0 stayed where the potentials put them, and those tagged 2 moved as one body. The undoped stacks' and crystalline oxides' values were calculated beforehand in the DFT code, with the same PAW files. A threshold shift is the vacuum step of a blank, which is the same stack with a layer of HfO₂, less this stack's.", "check_against_measurements": "This method missed its check: for six elements, differences between mean shifts were 0.32 V off, where 0.25 was allowed and predicting no change gives 0.44. That supports a large change's direction, and not its size. The other quantities are unchecked. No measured shift was compared for Ge. No measured shift was compared for Th.", "limits": "There is no silicon channel, gate metal or fixed charge, and the layer was put at the interface by hand. The potentials have no explicit long-range electrostatics. PET-MAD's energies favour large dipoles more than r²SCAN's do, so it probably exaggerates differences between layers. The slab's free faces can set its gap. The melt's height is fixed by an assumed volume for each oxide, which the added thickness mostly repeats.", "note": "This is one small glass. Its step scatters from glass to glass by 0.6 to 1.2 V, depending on the layer, so only the mean of many is a prediction. A state's shares are as the DFT code divides it among the atoms, and another division would give other shares.", "zero_of_the_shifts": "The blank only adds HfO₂ to HfO₂, which should shift nothing, yet its vacuum step lies 0.26 ± 0.05 V from that of the stack with no layer, for an unknown cause. So the zero of these shifts is unsure by about that much, and those from the blank were mostly more negative than the measured ones. This layer's mean shift is negative from the blank and positive from the stack with no layer, so the calculation doesn't show which way it moves a threshold.", "threshold_shift_of_all_cells_V": {"mean": -0.106, "standard_error": 0.07, "cells": 124, "mean_from_the_stack_with_no_layer": 0.166}, "r2SCAN": {"vacuum_step_hafnia_less_silica_eV": -2.019, "slab_gap_eV": 3.83, "highest_filled_state_shares": {"O": 0.95, "Si": 0.02, "Hf": 0.01, "Ge": 0.01, "Th": 0.01}, "lowest_empty_state_shares": {"O": 0.59, "Si": 0.01, "Hf": 0.08, "Ge": 0.3, "Th": 0.02}, "threshold_shift_V": 1.251, "largest_force_left_eV_per_angstrom": 0.097, "dopants": {"Ge": {"effective_coordination_number": 4.13, "oxygen_bond_angstrom": 1.785, "share_of_its_oxygens_on_Si": 0.2, "share_of_its_oxygens_on_Hf": 0.55}, "Th": {"effective_coordination_number": 6.57, "oxygen_bond_angstrom": 2.419, "share_of_its_oxygens_on_Si": 0.07, "share_of_its_oxygens_on_Hf": 0.79}}, "Si_O_Si_bridges": 44, "oxygens_on_one_Si": 8, "O_O_bonds": 0}, "structure_from_the_learned_potentials": {"cell_angstrom": [10.5, 10.5, 29.0], "elements": "O Si Si O O Si Si O O Si O O O O O O Si Si O O O O O Si O O O O O Si O O Si Si Si O O O O O Si O Si O O Si O Si O O O O O O Si Si Si O Si O Si O O O O O Si Si Si O O O O O Hf O O O O O Hf O Hf O Hf O O O O Hf O O O O O Hf O Hf Hf O Hf O O Hf Hf O O O O Hf O O Hf O O Hf Hf O Hf Hf O Hf Hf O O O Hf O O O O Hf O Hf O O Hf Hf O O O O O O Ge Ge O O Ge O O O Ge O O O O O Th Ge O Ge O Th O O O O", "tags": "100010010110110111110011000011111010011100101100100110011100101100100111222212212121221211222221122221211212112212211212111111212112211222111111111111111111111111111111", "positions_angstrom": [[1.238, 2.253, 10.593], [0.858, 0.258, 6.419], [0.683, 7.931, 6.071], [0.767, 7.976, 7.701], [3.26, 2.893, 14.466], [5.648, 7.048, 6.325], [1.409, 3.101, 6.484], [2.647, 0.095, 15.114], [6.904, 7.275, 5.273], [5.006, 1.644, 10.749], [9.5, 8.406, 12.125], [8.52, 2.298, 7.946], [4.708, 2.687, 12.006], [5.256, 0.13, 11.367], [2.857, 6.079, 7.79], [0.534, 1.459, 13.548], [0.932, 4.872, 12.486], [3.291, 2.737, 12.853], [6.32, 8.061, 11.251], [2.112, 9.098, 9.888], [10.346, 3.455, 6.226], [1.143, 9.414, 5.537], [0.053, 4.863, 11.106], [9.457, 9.604, 11.049], [4.306, 6.373, 5.669], [8.108, 4.556, 6.725], [7.948, 8.412, 7.358], [8.141, 2.042, 5.473], [7.931, 10.144, 11.068], [7.671, 2.668, 9.337], [8.217, 5.637, 11.77], [2.115, 6.678, 10.352], [5.143, 6.938, 11.337], [8.178, 8.204, 5.737], [6.417, 9.622, 10.827], [1.36, 10.481, 7.942], [1.685, 6.778, 5.543], [3.738, 1.832, 9.705], [6.167, 9.546, 9.25], [4.189, 8.505, 16.628], [8.206, 0.493, 6.027], [6.148, 6.028, 7.474], [1.092, 1.296, 11.952], [6.993, 0.261, 7.122], [1.17, 6.384, 12.925], [2.408, 8.102, 11.162], [1.627, 2.932, 8.071], [8.802, 3.104, 6.55], [9.958, 9.194, 9.557], [5.395, 8.51, 7.055], [6.852, 3.969, 8.976], [8.704, 3.257, 10.457], [4.65, 6.238, 9.938], [9.749, 0.4, 6.541], [2.838, 5.842, 6.196], [2.375, 2.769, 9.525], [9.011, 4.877, 10.57], [5.746, 5.856, 12.423], [6.639, 9.308, 7.79], [1.596, 1.596, 5.851], [7.274, 5.926, 13.043], [2.412, 4.269, 5.911], [3.881, 7.838, 11.802], [6.474, 1.787, 9.99], [9.667, 7.594, 5.547], [8.064, 9.692, 5.032], [3.133, 5.825, 9.404], [0.899, 9.18, 8.792], [7.376, 5.182, 8.042], [8.594, 5.654, 9.144], [10.455, 0.297, 11.449], [2.934, 4.272, 9.745], [4.615, 6.556, 22.157], [4.285, 8.305, 23.968], [3.136, 10.056, 23.542], [7.094, 4.806, 23.921], [8.554, 1.154, 19.813], [9.538, 8.309, 23.965], [7.137, 10.059, 21.962], [0.834, 3.181, 18.277], [0.473, 1.306, 22.435], [6.037, 4.79, 20.298], [5.73, 4.805, 22.443], [8.456, 8.416, 19.431], [3.14, 3.056, 23.539], [1.842, 4.811, 23.918], [10.189, 4.528, 16.394], [7.142, 6.55, 21.96], [3.401, 2.948, 18.181], [7.41, 10.037, 19.928], [4.613, 3.056, 22.149], [4.611, 10.059, 22.157], [9.864, 6.56, 22.152], [1.84, 1.306, 23.908], [9.537, 4.811, 23.968], [1.836, 10.044, 19.79], [3.211, 10.382, 18.091], [8.393, 6.556, 23.545], [5.728, 1.308, 22.446], [9.535, 1.302, 23.963], [8.391, 3.057, 23.55], [5.194, 6.76, 15.133], [1.887, 3.06, 21.955], [2.106, 3.048, 19.862], [4.719, 4.73, 18.628], [7.143, 3.057, 21.964], [3.223, 4.833, 19.967], [9.863, 3.06, 22.16], [0.687, 1.35, 20.131], [10.01, 1.44, 18.244], [9.857, 10.056, 22.147], [7.096, 8.306, 23.914], [9.914, 4.807, 18.54], [1.887, 10.053, 21.955], [1.892, 6.556, 21.955], [7.431, 3.041, 19.831], [7.418, 6.527, 19.773], [4.282, 1.311, 23.968], [4.734, 8.196, 18.711], [3.139, 6.555, 23.543], [3.231, 1.287, 20.137], [4.676, 1.392, 18.723], [1.953, 6.62, 19.792], [0.716, 4.846, 20.265], [3.43, 6.621, 18.116], [0.37, 10.002, 18.289], [0.478, 4.81, 22.441], [2.259, 6.028, 15.597], [1.844, 8.308, 23.912], [3.22, 8.396, 19.938], [0.786, 8.307, 20.348], [8.391, 10.055, 23.544], [7.093, 1.31, 23.923], [0.268, 8.017, 13.538], [6.025, 8.295, 20.342], [4.284, 4.802, 23.962], [0.477, 8.31, 22.437], [5.725, 8.307, 22.443], [8.532, 4.811, 20.096], [6.008, 1.258, 20.303], [8.76, 3.08, 18.256], [8.327, 0.21, 17.214], [6.003, 9.93, 18.368], [2.67, 1.28, 12.375], [9.531, 5.179, 14.914], [3.717, 10.196, 16.376], [5.122, 0.816, 16.6], [2.29, 3.978, 12.389], [0.9, 0.525, 14.996], [7.877, 4.961, 14.262], [7.357, 8.331, 16.566], [0.653, 6.549, 18.244], [6.751, 10.176, 16.628], [5.936, 3.03, 18.452], [0.572, 1.598, 16.331], [0.155, 9.435, 15.101], [6.148, 9.728, 14.962], [1.673, 8.832, 12.403], [9.669, 8.16, 17.36], [3.808, 6.473, 16.229], [7.407, 7.423, 13.719], [6.444, 7.97, 15.048], [8.567, 6.266, 18.028], [2.074, 3.773, 16.085], [5.875, 6.525, 18.446], [9.811, 6.92, 15.114], [0.136, 4.278, 13.831], [4.265, 4.768, 16.625]]}, "structure_after_r2SCAN": {"cell_angstrom": [10.5, 10.5, 29.0], "elements": "O Si Si O O Si Si O O Si O O O O O O Si Si O O O O O Si O O O O O Si O O Si Si Si O O O O O Si O Si O O Si O Si O O O O O O Si Si Si O Si O Si O O O O O Si Si Si O O O O O Hf O O O O O Hf O Hf O Hf O O O O Hf O O O O O Hf O Hf Hf O Hf O O Hf Hf O O O O Hf O O Hf O O Hf Hf O Hf Hf O Hf Hf O O O Hf O O O O Hf O Hf O O Hf Hf O O O O O O Ge Ge O O Ge O O O Ge O O O O O Th Ge O Ge O Th O O O O", "tags": "100010010110110111110011000011111010011100101100100110011100101100100111222212212121221211222221122221211212112212211212111111212112211222111111111111111111111111111111", "positions_angstrom": [[1.236, 2.276, 10.524], [0.858, 0.258, 6.419], [0.683, 7.931, 6.071], [0.767, 7.976, 7.701], [3.254, 2.761, 14.386], [5.648, 7.048, 6.325], [1.409, 3.101, 6.484], [2.525, -0.01, 14.82], [6.904, 7.275, 5.273], [5.01, 1.63, 10.704], [9.519, 8.359, 11.987], [8.52, 2.298, 7.946], [4.706, 2.676, 11.951], [5.252, 0.13, 11.352], [2.857, 6.079, 7.79], [0.482, 1.523, 13.38], [0.928, 4.841, 12.332], [3.287, 2.677, 12.776], [6.326, 8.069, 11.215], [2.089, 9.095, 9.901], [10.346, 3.455, 6.226], [1.143, 9.414, 5.537], [0.117, 4.821, 10.921], [9.445, 9.596, 10.964], [4.306, 6.373, 5.669], [8.108, 4.556, 6.725], [7.948, 8.412, 7.358], [8.141, 2.042, 5.473], [7.931, 10.159, 11.058], [7.67, 2.663, 9.324], [8.317, 5.621, 11.721], [2.142, 6.676, 10.328], [5.157, 6.942, 11.262], [8.178, 8.204, 5.737], [6.42, 9.634, 10.814], [1.36, 10.481, 7.942], [1.685, 6.778, 5.543], [3.752, 1.821, 9.651], [6.16, 9.556, 9.243], [4.149, 8.562, 16.317], [8.206, 0.493, 6.027], [6.148, 6.028, 7.474], [1.088, 1.289, 11.832], [6.993, 0.261, 7.122], [1.131, 6.357, 12.75], [2.428, 8.087, 11.153], [1.627, 2.932, 8.071], [8.802, 3.104, 6.55], [9.918, 9.203, 9.468], [5.395, 8.51, 7.055], [6.852, 3.969, 8.976], [8.704, 3.242, 10.441], [4.667, 6.274, 9.859], [9.749, 0.4, 6.541], [2.838, 5.842, 6.196], [2.405, 2.778, 9.486], [9.049, 4.854, 10.492], [5.776, 5.798, 12.265], [6.639, 9.308, 7.79], [1.596, 1.596, 5.851], [7.274, 5.894, 12.911], [2.412, 4.269, 5.911], [3.901, 7.812, 11.787], [6.476, 1.772, 9.958], [9.667, 7.594, 5.547], [8.064, 9.692, 5.032], [3.151, 5.825, 9.378], [0.899, 9.18, 8.792], [7.376, 5.182, 8.042], [8.602, 5.656, 9.105], [10.497, 0.244, 11.343], [2.978, 4.27, 9.735], [4.554, 6.588, 21.827], [4.224, 8.337, 23.638], [3.075, 10.088, 23.212], [7.032, 4.838, 23.592], [8.485, 1.181, 19.524], [9.477, 8.34, 23.635], [7.075, 10.091, 21.632], [0.779, 3.218, 17.989], [0.411, 1.338, 22.105], [5.965, 4.82, 19.969], [5.668, 4.837, 22.113], [8.38, 8.447, 19.134], [3.078, 3.087, 23.209], [1.78, 4.843, 23.588], [10.123, 4.492, 16.165], [7.081, 6.582, 21.63], [3.346, 2.994, 17.858], [7.334, 10.076, 19.605], [4.551, 3.088, 21.819], [4.55, 10.09, 21.827], [9.802, 6.591, 21.822], [1.779, 1.338, 23.578], [9.476, 4.843, 23.638], [1.774, 10.077, 19.458], [3.112, 10.461, 17.755], [8.331, 6.588, 23.215], [5.666, 1.34, 22.117], [9.474, 1.334, 23.633], [8.329, 3.089, 23.22], [5.131, 6.827, 14.82], [1.826, 3.092, 21.626], [2.06, 3.084, 19.546], [4.664, 4.757, 18.28], [7.081, 3.088, 21.634], [3.163, 4.88, 19.617], [9.802, 3.092, 21.83], [0.631, 1.387, 19.823], [9.944, 1.47, 17.952], [9.796, 10.088, 21.817], [7.035, 8.337, 23.584], [9.846, 4.831, 18.273], [1.826, 10.085, 21.625], [1.83, 6.587, 21.625], [7.359, 3.066, 19.513], [7.341, 6.551, 19.455], [4.22, 1.342, 23.638], [4.686, 8.226, 18.38], [3.078, 6.587, 23.213], [3.183, 1.331, 19.821], [4.609, 1.43, 18.392], [1.9, 6.662, 19.46], [0.661, 4.879, 19.963], [3.366, 6.678, 17.783], [0.298, 10.034, 17.992], [0.417, 4.842, 22.111], [2.178, 6.11, 15.286], [1.782, 8.34, 23.582], [3.16, 8.445, 19.591], [0.723, 8.335, 20.015], [8.329, 10.087, 23.214], [7.032, 1.342, 23.593], [0.257, 7.978, 13.409], [5.955, 8.324, 20.016], [4.222, 4.834, 23.632], [0.415, 8.341, 22.107], [5.664, 8.339, 22.113], [8.458, 4.836, 19.816], [5.941, 1.291, 19.978], [8.703, 3.108, 17.981], [8.253, 0.289, 16.915], [5.92, 9.988, 18.054], [2.663, 1.239, 12.259], [9.453, 5.157, 14.715], [3.651, 10.234, 16.064], [5.052, 0.851, 16.268], [2.292, 3.946, 12.365], [0.816, 0.519, 14.779], [7.792, 4.916, 14.149], [7.257, 8.383, 16.337], [0.594, 6.563, 17.934], [6.691, 10.234, 16.313], [5.881, 3.06, 18.12], [0.53, 1.612, 16.096], [0.012, 9.46, 14.913], [6.167, 9.77, 14.63], [1.718, 8.827, 12.409], [9.591, 8.187, 17.096], [3.738, 6.534, 15.897], [7.44, 7.394, 13.555], [6.406, 8.012, 14.789], [8.501, 6.284, 17.748], [1.988, 3.826, 15.825], [5.814, 6.548, 18.114], [9.762, 6.886, 14.944], [0.057, 4.267, 13.632], [4.192, 4.83, 16.288]]}, "run_times": ["melt and quench of 2 cells with the learned potential PET-MAD, 64 runs (168 atoms): 2,076 to 5,942 s each on 4 vCPUs (AMD EPYC, Intel Xeon).", "r²SCAN relaxation, 127 runs (168 atoms): 163 to 1,431 s each on 16 vCPUs (AMD EPYC, Intel Xeon).", "HSE06 single point, 4 runs (168 atoms): 518 to 877 s each on 16 vCPUs (AMD EPYC, Intel Xeon)."]}